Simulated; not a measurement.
{"property": "how strain changes a hop's barrier", "host": "orthorhombic NiSi", "formula": "NiSi", "defect": "Au on a site of Ni paired with a vacancy of Ni", "symbol": "Au_Ni–v_Ni", "method": "Plane-wave PAW DFT, in a supercell of 96 sites with 4×4×4 k-points, Methfessel–Paxton smearing of 0.2 eV and the defect's own symmetry, at 0 K and without vibrations, dispersion or spin–orbit coupling. The starts are the lowest form and the highest saddle of the lowest path for long-range travel that a search with elastic bands had found in r²SCAN, without strain and with an older build. That path keeps the vacancy within 4.3 Å of the guest. PBEsol relaxed the atoms to 0.005 eV/Å without strain, and to 0.01 at each strain of the series. The saddle, to twice those forces, came from a minimum-mode search on 2×2×2 k-points that tested its curvature and order once but not its ends, and was mostly followed by relaxations across that mode and our own Newton steps along it. r²SCAN and RPBE each moved the atoms again, without strain. Each method has its own lattice and elastic constants, and its cutoff's middle is 390 eV in PBEsol, 570 eV in r²SCAN and 390 eV in RPBE. Each relaxed cell was searched for lower electronic states of that symmetry. A strained one starts from the unstrained structure and magnetic order, so another form may come lower under strain. Dipoles come from the stress less the perfect supercell's, averaged over the defect's own symmetry.", "known_error": "This kind missed its check against measurements. The main methods missed five measured migration volumes, all small and four of them in metals, by 93% of their mean size on average, and one in its sign. PBEsol came within 15% on average of ten activation volumes of diffusion in Cu, Ag, Au and Al, but those are mostly the vacancy's formation. Five interstitials' anisotropies at rest in bcc metals came within 4% on average, though four were measured only as one range. No compound or saddle's anisotropy was checked. The k-mesh suits the barrier and the migration volume, in which its error mostly cancels, but is coarse for each state's own relaxation volume and dipole. ", "definitions": "Strain and stress are positive in tension. The conventional cell's a lies along x and its b in the plane of x and y, and tensors are listed as xx, yy, zz, yz, xz and xy. The elastic dipole is minus the formation energy's slope in the strain, with the atoms' chemical potentials fixed. The relaxation volume is that energy's slope in the pressure, where 1 Å³ is 6.24 meV/GPa. It's the crystal's change of volume at a fixed number of sites. An atom's listed neighbours are only its nearest, and may leave out bonds that are over about a tenth longer. So these volumes and the series leave out the new site that a vacancy's atom may take elsewhere, which its formation volume and enthalpy would include. The barrier is the saddle's energy over the lowest form's, which needn't lie beside it, and leaves out the defect's formation. The migration dipole is the saddle's less the mean over the lowest form's orientations, and a positive migration volume means that pressure raises the barrier. Under biaxial strain the crystal is a film on the named plane with a free face, and under uniaxial stress a bar along the named direction with free sides, both by linear elasticity.", "notes": ["In this host the slopes under biaxial strain or uniaxial stress depend on the k-mesh, and are rough. In four repeats on a finer k-mesh in this host, a slope under biaxial strain or uniaxial stress moved by 12 to 43% of its record's largest.", "Another form lay within 0.15 eV of the lowest, and could fall below it under strain.", "Another path's top lay within 0.15 eV of this saddle, and could come lower under strain.", "Without strain, one such path runs only along one line, or any equivalent one, and the search found none as low that spreads further.", "The series has no value for the saddle at a biaxial strain of -2%, since the search left this saddle."], "host_crystal": {"space_group": "Pnma", "a_b_c_Å": {"PBEsol": [5.099, 3.359, 5.511], "r²SCAN": [5.111, 3.345, 5.568], "RPBE": [5.213, 3.378, 5.667]}, "volume_per_atom_Å3": {"PBEsol": 11.8, "r²SCAN": 11.9, "RPBE": 12.48}, "bulk_modulus_GPa": {"PBEsol": 182, "r²SCAN": 179, "RPBE": 156}, "elastic_constants_in_PBEsol_GPa": {"C11": 294, "C12": 178, "C13": 100, "C22": 244, "C23": 165, "C33": 246, "C44": 119, "C55": 142, "C66": 141}}, "lowest_form": {"structure_in_PBEsol": {"point_group_within_0.04_Å": "m", "in_words": "One Au has 6 Si at 2.38 to 2.55 Å, and lies on a site of Ni, which in the perfect crystal has 6 neighbours at a mean 2.33 Å. A site of Ni, which in the perfect crystal has 6 neighbours at a mean 2.33 Å, is empty, with 1 Si at 2.05 Å, 2 Si at 2.21 Å and 3 Si at 2.44 to 2.45 Å from its middle.", "nearest_atoms_Å": ["Au 1.24 0.00 -0.33", "Si -2.75 0.00 1.73", "Si -2.19 -1.58 -0.87", "Si -2.19 1.58 -0.87", "Si -0.48 0.00 -1.98", "Si 0.30 -1.80 0.98", "Si 0.30 1.80 0.98", "Si 2.24 0.00 2.02", "Si 2.98 1.75 -0.95", "Si 2.98 -1.75 -0.95"]}, "Bader_charges_and_volumes_in_PBEsol": "Au -1.30 e and 20.4 Å³; the perfect host's Ni -0.57 e and 12.2 Å³; the perfect host's Si +0.57 e and 11.4 Å³", "elastic_dipole_eV": {"PBEsol": [6.7, 6.5, 6.5, 0.0, 0.1, 0.0], "r²SCAN": [7.2, 7.0, 7.1, 0.0, 0.0, 0.0], "RPBE": [5.9, 6.0, 5.9, 0.0, -0.1, 0.0]}, "relaxation_volume_Å3": {"PBEsol": 5.8, "r²SCAN": 6.4, "RPBE": 6.1}}, "saddle": {"structure_in_PBEsol": {"point_group_within_0.04_Å": "1", "in_words": "One Au has 6 Si at 2.42 to 2.60 Å and 3 Ni at 2.63 to 2.69 Å, and lies 0.17 Å from a site of Ni, which in the perfect crystal has 6 neighbours at a mean 2.33 Å. One Si has 5 Ni at 2.15 to 2.30 Å, and lies 0.88 Å from a site of Si, which in the perfect crystal has 6 neighbours at a mean 2.33 Å. One Ni lies between the sites, with 4 Si at 2.15 to 2.28 Å. A site of Ni, which in the perfect crystal has 6 neighbours at a mean 2.33 Å, is empty, with 5 Si at 2.15 to 2.42 Å and 1 Si at 2.82 Å from its middle. A site of Ni, which in the perfect crystal has 6 neighbours at a mean 2.33 Å, is empty, with 4 Si at 1.89 to 2.23 Å, 1 Si at 2.48 Å and 1 Si at 3.23 Å from its middle. The host's other largest moves are Si by 0.49 Å and Si by 0.37 Å.", "nearest_atoms_Å": ["Au 1.10 2.65 0.44", "Si -0.38 -0.52 -1.99", "Ni -0.46 -0.99 0.11", "Si -0.11 0.72 1.57", "Si -2.16 0.81 -0.20", "Si -2.96 -0.56 2.50", "Ni -1.55 1.24 -2.50", "Ni -1.54 -2.38 -2.40", "Si 0.20 -2.32 1.76", "Si -2.40 -2.15 -0.14", "Ni 1.07 1.19 -1.78", "Si 1.98 -0.57 2.52", "Ni 1.03 -2.31 -1.69", "Si 2.70 -2.22 -0.14", "Si 2.81 1.02 -0.21", "Si -0.67 2.82 -1.21", "Si 0.13 4.51 1.70", "Si 2.08 2.80 2.76", "Si 2.80 4.50 -0.21", "Ni -1.46 2.67 1.06"]}, "Bader_charges_and_volumes_in_PBEsol": "Au -1.16 e and 19.4 Å³; Si +0.74 e and 10.0 Å³; Ni -0.68 e and 14.1 Å³", "elastic_dipole_eV": {"PBEsol": [8.7, 10.7, 11.0, -1.6, -1.0, -0.4], "r²SCAN": [8.3, 11.0, 11.6, -1.5, -2.2, -0.1], "RPBE": [6.8, 9.7, 10.7, -1.1, -1.5, -0.3]}, "relaxation_volume_Å3": {"PBEsol": 8.9, "r²SCAN": 9.3, "RPBE": 9.4}}, "hop": {"largest_moves_between_its_ends": "Ni by (2.6, 0.0, -0.7) Å", "barrier_eV": {"PBEsol": 2.52, "r²SCAN": 2.59, "RPBE": 2.32}, "migration_dipole_eV": {"PBEsol": [2.1, 4.2, 4.5, -1.6, -1.0, -0.4], "r²SCAN": [1.1, 4.0, 4.5, -1.5, -2.2, -0.1], "RPBE": [0.9, 3.7, 4.8, -1.1, -1.5, -0.3]}, "migration_volume_Å3": {"PBEsol": 3.1, "r²SCAN": 2.9, "RPBE": 3.3}, "slopes_of_the_barrier": {"meV_per_%_of_biaxial_strain": {"(0 0 1)": {"PBEsol": -14, "r²SCAN": -7, "RPBE": 1}}, "meV_per_%_of_strain_under_uniaxial_stress": {"[1 0 0]": {"PBEsol": 7, "r²SCAN": 15, "RPBE": 16}}}, "classical_rates_with_an_assumed_prefactor_of_1e13_per_s": {"at_400_°C": {"log10_of_hops_per_s": {"PBEsol": -5.8, "r²SCAN": -6.4, "RPBE": -4.4}, "factor_at_1_GPa_of_pressure": {"PBEsol": 0.71, "r²SCAN": 0.73, "RPBE": 0.7}, "range_of_the_methods_in_decades": 2.0}}}, "agreement_of_the_methods": "Each of the defect's volumes and slopes has 3 methods. Of the 5 that aren't close to zero, they differ on the sign of 1 (the biaxial slope for the barrier on (0 0 1)), and their range is a median 13% of the largest size.", "series_in_PBEsol": {"hydrostatic_pressure": {"volume_change_%": [-1.5, 0.0, 1.5], "pressure_GPa": [2.82, 0.0, -2.63], "lowest_form": {"mean_distance_from_Au_to_its_6_nearest_Si_Å": [2.464, 2.476, 2.488], "mean_distance_from_an_empty_site_of_Ni_to_its_neighbours_Å": [2.285, 2.301, 2.318]}, "saddle": {"mean_distance_from_Au_to_its_6_nearest_Si_Å": [2.487, 2.499, 2.51], "mean_distance_from_an_empty_site_of_Ni_to_its_neighbours_less_any_that_has_left_its_site_Å": [2.348, 2.362, 2.376]}, "barrier_eV": [2.572, 2.517, 2.465]}, "biaxial_strain_on_(0 0 1)": {"strain_%": [-2.0, -1.0, 0.0, 1.0, 2.0], "stress_GPa": [-6.68, -3.2, 0.0, 2.91, 5.59], "volume_change_per_unit_strain": 0.92, "lowest_form": {"mean_distance_from_Au_to_its_6_nearest_Si_Å": [2.461, 2.468, 2.476, 2.484, 2.494], "mean_distance_from_an_empty_site_of_Ni_to_its_neighbours_Å": [2.271, 2.287, 2.301, 2.315, 2.329]}, "saddle": {"mean_distance_from_Au_to_its_6_nearest_Si_Å": [null, 2.492, 2.499, 2.507, 2.515], "mean_distance_from_an_empty_site_of_Ni_to_its_neighbours_less_any_that_has_left_its_site_Å": [null, 2.344, 2.362, 2.377, 2.391]}, "barrier_eV": [null, 2.506, 2.517, 2.482, 2.412]}, "uniaxial_stress_along_[1 0 0]": {"strain_%": [-1.0, 0.0, 1.0], "stress_GPa": [-1.74, 0.0, 1.46], "volume_change_per_unit_strain": 0.32, "lowest_form": {"mean_distance_from_Au_to_its_6_nearest_Si_Å": [2.474, 2.476, 2.478], "mean_distance_from_an_empty_site_of_Ni_to_its_neighbours_Å": [2.301, 2.301, 2.303]}, "saddle": {"mean_distance_from_Au_to_its_6_nearest_Si_Å": [2.493, 2.499, 2.501], "mean_distance_from_an_empty_site_of_Ni_to_its_neighbours_less_any_that_has_left_its_site_Å": [2.361, 2.362, 2.367]}, "barrier_eV": [2.505, 2.517, 2.524]}}, "run_times": ["PBEsol relaxation and search for lower states of the perfect supercell, in the DFT code (96 atoms): 40 s on 32 vCPUs (AMD EPYC).", "PBEsol relaxation and search for lower states, in the DFT code (95 atoms): 124 s on 32 vCPUs (AMD EPYC).", "PBEsol relaxations and searches for lower states under strain of the perfect supercell, in the DFT code, 3 runs (96 atoms): 86 to 167 s each on 32 vCPUs (AMD EPYC).", "PBEsol relaxations and searches for lower states under strain, in the DFT code, 3 runs (95 atoms): 370 to 730 s each on 32 vCPUs (Intel Xeon).", "PBEsol saddle search, in the DFT code (95 atoms): 400 s on 32 vCPUs (Intel Xeon).", "PBEsol saddle search and search for lower states, in the DFT code (95 atoms): 661 s on 32 vCPUs (Intel Xeon).", "PBEsol saddle searches and searches for lower states under strain, in the DFT code, 3 runs (95 atoms): 583 to 2,703 s each on 32 vCPUs (AMD EPYC, Intel Xeon).", "r²SCAN relaxation and search for lower states of the perfect supercell, in the DFT code (96 atoms): 93 s on 32 vCPUs (AMD EPYC).", "r²SCAN relaxation and search for lower states, in the DFT code (95 atoms): 499 s on 32 vCPUs (Intel Xeon).", "r²SCAN saddle search and search for lower states, in the DFT code (95 atoms): 2,002 s on 32 vCPUs (Intel Xeon).", "RPBE relaxation and search for lower states of the perfect supercell, in the DFT code (96 atoms): 44 s on 32 vCPUs (AMD EPYC).", "RPBE relaxation and search for lower states, in the DFT code (95 atoms): 836 s on 32 vCPUs (Intel Xeon).", "RPBE saddle search and search for lower states, in the DFT code (95 atoms): 940 s on 32 vCPUs (Intel Xeon)."]}